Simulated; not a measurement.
{"formula": "MgCdTe2", "space_group": "I-42d", "property": "point defect", "of": {"defect": "Li on Mg's site"}, "method": {"name": "r²SCAN+rVV10 supercell at one k-point, searched from several starting structures in PBEsol, corrected for its size, and set against HSE06's band edges", "program": "VASP 6.6.1, with our DFT code for the band edges and the permittivity, and pydefect 0.10.1 for the correction", "known_error": "Twenty-four acceptors' levels were 0.26 eV from measured ones on average, and mostly too deep, and localised holes were up to 0.8 eV too deep; formation energies were 0.5 eV off for Schottky and Frenkel pairs, nearly all in halides, and a like calculation of neutral oxygen vacancies was 0.8 eV off."}, "notes": ["Charges from +3 to −1 were calculated, in a supercell of 48 atoms whose images lie 12.1 Å apart. There, at one mean-value k-point, away from Γ, VASP relaxed 15 defect structures with PBEsol, and then, with r²SCAN+rVV10, the best at each charge that the defect held. A relaxation stops, often at its first step in the second functional, once it is predicted to gain under 4 meV more in the first or 8 meV in the second, and that gain is counted. One that runs out of steps may have up to 50 meV left. The size correction (after Kumagai and Oba) uses a static permittivity of 8.6 to 8.7 by axis.", "The remaining notes are on the crystal's structure and ground state.", "The gap in r²SCAN+rVV10 is typically 20 to 30% too narrow, by our tests.", "With spin–orbit coupling a gap in r²SCAN+rVV10 is usually too narrow, so it needn't be nearer the real one than the gap without."], "caution": "Some of these results are doubtful; see the notes after them.", "values": {"host_band_gap_eV": 2.45, "stable_charges": [0, -1], "further_charges_may_be_stable": true, "transition_levels": [{"charges": "0/-1", "above_valence_band_eV": 0.42, "below_conduction_band_eV": 2.03}], "formation_energy_with_fermi_level_at_valence_band_top_eV": {"+1": 1.02, "0": 1.0, "-1": 1.43}, "formation_energy_with_fermi_level_in_mid_gap_eV": 0.2, "growth_for_these_energies": {"favours_the_defect": "most", "chemical_potentials_from_elements_at_0_K_eV": {"Li": -1.72, "Mg": -1.97}, "in_equilibrium_with": ["solid CdTe from the Materials Project", "solid Li₂Te from the Materials Project", "solid MgTe₂ from the Materials Project"]}, "unpaired_electrons": {"0": 1, "-1": 0}}, "structure": {"cell": {"a": 6.471, "c": 12.977}, "sites": [["Mg", "4a", 0, 0, 0], ["Cd", "4b", 0, 0, 0.5], ["Te", "8d", 0.2441, 0.25, 0.125]], "relaxed_in": "r²SCAN+rVV10", "starting_structure": "a calculated one from the Materials Project"}, "ground_state": {"method": "r²SCAN+rVV10", "program": "our DFT code", "energy_above_hull_meV_per_atom": 3, "magnetic_order": "none"}, "notes_on_the_results": {"notes": ["Aligned by the mean electrostatic potential, HSE06's valence-band top lies 0.25 eV below r²SCAN+rVV10's, and its conduction-band bottom 0.09 eV above r²SCAN+rVV10's, whose gap is 2.11 eV with the supercell's settings. These values leave out spin–orbit coupling, which narrows the ground state's gap by 0.26 eV. Unless it is said below, a deep level stays put while those edges move, so its depth changes by that edge's shift.", "At the level (0/−1) the hole is localised on a single Te (one with 2 Cd, 1 Li and 1 Mg neighbours), though it is at the point of spreading. Its energy is taken from the orbital that it empties, in the distorted cell with that orbital filled, since r²SCAN would spread it out, and moves with the valence-band top from r²SCAN to HSE06. In our tests holes that spread this far over their neighbours came out 0.2 to 0.3 eV too deep in a cell of the usual size. It isn't known whether the defect can turn positive, since no starting structure put a second hole into the first one's distortion.", "At a charge of −1, it has 4 Te at 2.71 Å, where Mg had 4 Te at 2.78 Å. At a charge of 0 the defect has the localised hole. 51% of its orbital is on one Te, with 22% in all on three more Te, up to 4.6 Å away. The first Te's bond to Li, of 2.71 Å, lengthens by 0.44 Å, its bond to Mg, of 2.75 Å, lengthens by 0.06 Å, and its 2 bonds to Cd, of 2.80 Å, lengthen by 0.06 Å. The Te moves 0.33 Å relative to those neighbours.", "At a charge of +1 it or the atoms near it can rearrange, but the best such structure that was found misses being stable by 0.02 eV where it comes nearest: it has 4 Te at 2.61 to 2.79 Å, where Mg had 4 Te at 2.78 Å, and lies 0.5 Å off the site, and 2 Te atoms have moved 0.9 Å off their sites.", "These energies put the crystal 3 meV per atom above its competing phases of other formulas, which is within the functional's error, so it is taken as level with them, which narrows the chemical potentials' range or fixes them.", "The following capture's numbers are only for information, and aren't settled, since the carrier is loosely trapped, and in GaN such a one's emission came out 0.8 eV too low. At a charge of 0 the defect can capture an electron from the conduction-band bottom, which frees 2.03 eV. The atoms then move, by 4.8 amu^½ Å in mass-weighted distance, and give 0.36 eV to phonons, so the emission peaks at 1.67 eV. Of that relaxation, 0.08 eV is the correction for the cell's size, mostly for the ions' polarisation beyond it. The motion and its forces are only those within the cell. By the forces that set off that motion, the phonons' mean energy is 22 meV, and so the Huang–Rhys factor is 16. That makes the band 0.21 eV wide at half its height in the cold, and 0.33 eV at 300 K. The two states' parabolas cross 1.9 eV up, which is the classical barrier to capture without light. Any error in HSE06's gap passes into these energies.", "With the Fermi level less than 1.02 eV below the conduction-band bottom its energy is below zero, so it would form until it had pushed the Fermi level back.", "Only the nearest neighbours are listed, so longer bonds may be left out. HSE06 often makes so wide a gap too narrow, by a few tenths of an eV or, in the widest, by over 2 eV, so levels may lie further from one edge or both than is given, and one just inside the true gap may be missed. The edges' error also passes into the formation energies of charged states, and of those with a shallow or localised carrier."]}, "run_times": {"this_property": ["Our DFT code, r²SCAN single point, 2 runs (8 atoms): 8 s (32 k-points) and 11 s (147 k-points) on 4 vCPUs (AMD EPYC).", "Our DFT code, r²SCAN single point with band energies, 3 runs (8 atoms): from 6 s (32 k-points, bands at 3 k-points) to 11 s (32 k-points, bands at 39 k-points) on 4 vCPUs (AMD EPYC), summing to 27 s.", "Our DFT code, HSE06 single point (8 atoms, 32 k-points): 25 s on 16 vCPUs (AMD EPYC).", "Our DFT code, r²SCAN DFPT Γ-point phonons, permittivity and Born charges with their ground state (8 atoms, 75 k-points, further k-points of its own for the field's response): 50 s on 16 vCPUs (AMD EPYC).", "pydefect, finite-size charge corrections, 22 runs: 2 to 3 s each on 4 vCPUs, summing to 46 s.", "Its runs, timed or not, include those on the perfect crystal, and any on an element, but not those behind its hull of competing phases."]}}